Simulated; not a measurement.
{"formula": "InSn(BF4)F2", "space_group": "C2", "property": "refractive index and optical absorption", "method": {"name": "r²SCAN+rVV10 by independent particles, moved to HSE06's gap, without excitons, local fields, phonons or spin–orbit coupling", "program": "dft", "known_error": "In our tests on 54 crystals with direct gaps over 1.2 eV, it missed the refractive index measured below the gap by 3% on average, while Abbe numbers were about a quarter too high, and absorption near the edge was often only half the measured."}, "notes": ["Local fields would lower the index and the absorption most for light polarised perpendicular to its layers. In our tests on four layered semiconductors, that index less the one within the layers was 0.2 to 0.6 too high, so a large birefringence may be half the real one, and a small one many times too small or of the wrong sign.", "The onsets share the error of HSE06's gap. In our tests on 31 oxides and halides of Zn, Cd, Ga, In, Ge, Sn or Sb, HSE06's gap was nearly always narrower than the measured one, by 0.55 eV on average.", "Coordinates of k are in the reciprocal axes of the conventional cell.", "The remaining notes are on the crystal's structure and ground state.", "The gap of a halide in r²SCAN+rVV10 is typically 25 to 35% too narrow, by our tests."], "caution": "The crystal's structure or ground state is in some doubt; see the notes after the results.", "values": {"refractive_index_at_long_wavelengths": 1.63, "electronic_permittivity": 2.65, "refractive_index_at_589_nm": 1.67, "refractive_index_at_589_nm_by_polarisation": {"nearly perpendicular to the bc plane": 1.63, "along b": 1.68, "at 7° from c": 1.71}, "birefringence_at_long_wavelengths": 0.048, "birefringence_at_589_nm": 0.074, "abbe_number": 18, "onset_of_direct_absorption_at_1_per_μm_eV": 4.34, "onset_above_band_gap_eV": 0.61, "onset_of_direct_absorption_at_10_per_μm_eV": 4.41, "direct_absorption_at_589_nm_per_μm": 0, "efficiency_of_an_ideal_solar_cell_0.5_μm_thick_by_direct_absorption_percent": 0.0}, "structure": {"cell": {"a": 6.733, "b": 13.036, "c": 5.359, "beta": 132.34}, "sites": [["In", "2a", 0, 0, 0], ["Sn", "2b", 0, 0.7475, 0.5], ["B", "2b", 0, 0.2587, 0.5], ["F", "4c", -0.0763, 0.3192, 0.2341], ["F", "4c", 0.2184, 0.6313, 0.8378], ["F", "4c", 0.2159, 0.195, 0.6059]], "relaxed_in": "r²SCAN+rVV10", "starting_structure": "a calculated one from the Alexandria database"}, "ground_state": {"method": "r²SCAN+rVV10", "program": "dft", "energy_above_hull_meV_per_atom": 79, "magnetic_order": "none"}, "notes_on_the_results": {"notes": ["Every transition is moved up by 0.66 eV, which makes the least direct gap 4.34 eV, as in HSE06. The band gap in HSE06 is 3.73 eV, and without phonons nothing is absorbed between the two.", "The transition across r²SCAN+rVV10's least direct gap, at a point near k = (0.36, 0, −0.43), is allowed: its Kane energy 2|p|²/m is 1.38 eV, as a mean over polarisations.", "Some polarisation reaches 1 per μm at 4.34 eV, and at 4.53 eV all of them do, a spread of 0.19 eV. The first polarisation lies along b and the last perpendicular to the bc plane, 90° apart.", "Up to 11 eV, the mean ε₂, smoothed by 0.1 eV, has peaks of 2.9 at 4.7 eV, 3.9 at 5.7 eV, 3.1 at 6.2 eV and 1.3 at 9.2 eV.", "The remaining notes are on the crystal's structure and ground state.", "The crystal's relaxation moved far from the starting structure."]}, "run_times": {"this_property": ["HSE06 single point with band energies (9 atoms, 32 k-points, bands at 3 k-points): 16 s on 16 vCPUs (AMD EPYC).", "r²SCAN+rVV10 single point with independent-particle optics (9 atoms, 105 k-points, 71 bands, k·p interpolation between the k-points): 53 s on 4 vCPUs (Intel Xeon).", "r²SCAN+rVV10 single point with independent-particle optics (9 atoms, 105 k-points, 1 k-point for the optics, 19 empty bands): 32 s on 4 vCPUs (AMD EPYC).", "Together these used 9.9 vCPU-minutes."]}}